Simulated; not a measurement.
{"formula": "Rb2RhO4", "space_group": "C2/m", "property": "effective masses", "method": {"name": "r²SCAN without spin–orbit coupling or phonons, as the bare bands' conductivity masses, averaged over each edge's carriers at 300 K", "program": "The DFT code and BoltzTraP2 26.3.1"}, "notes": ["A carrier's mass is the harmonic mean over directions.", "The distance to the next band is the least at one k-point, among the states within 0.1 eV of the edge.", "The masses are averaged over magnetic domains.", "The moments are held in their order, which a real crystal may have lost at 300 K. Another order, even of nearly the same energy, can halve or double a heavy mass.", "Values are capped at 50 mₑ. A heavier mass is only rough, and the interpolation's noise can make it far too light.", "The remaining notes are on the crystal's structure and ground state.", "r²SCAN can choose the wrong magnetic order, or give one to a crystal that really has none."], "caution": "Some of these results are doubtful; see the notes after them.", "structure": {"cell": {"a": 13.025, "b": 6.136, "c": 7.852, "beta": 116.82}, "sites": [["Rb", "4i", 0.0197, 0, 0.2423], ["Rb", "4i", 0.3456, 0, 0.2453], ["Rh", "4i", 0.3217, 0, 0.774], ["O", "4i", 0.1682, 0, 0.6468], ["O", "4i", 0.4065, 0, 0.6487], ["O", "8j", 0.1432, 0.258, 0.0829]], "relaxed_in": "r²SCAN", "starting_structure": "a calculated one from the Alexandria database"}, "values": {"electron_mass_mₑ": 22, "electron_masses_by_direction_mₑ": {"along c": 13, "along b": 20, "normal to the bc plane": "over 50"}, "electron_density_of_states_mass_mₑ": 14, "effective_density_of_conduction_states_at_300_K_per_cm3": 1.3e+21, "distance_to_the_next_conduction_band_of_its_spin_eV": 0.0, "hole_mass_mₑ": 30, "hole_masses_by_direction_mₑ": {"at 5° from a": 23, "along b": 24, "at 5° from the normal to the ab plane": "over 50"}, "hole_density_of_states_mass_mₑ": 15, "effective_density_of_valence_states_at_300_K_per_cm3": 1.4e+21, "distance_to_the_next_valence_band_of_its_spin_eV": 0.0}, "ground_state": {"method": "r²SCAN", "program": "dft", "energy_above_hull_meV_per_atom": 94, "magnetic_order": "antiferromagnetic"}, "notes_on_the_results": {"notes": ["Electrons: 13.1 mₑ along c, 20.4 along b and 120 normal to the bc plane, with a harmonic mean of 22.4. Their density-of-states mass, with all bands and valleys, is 14.1 mₑ. At the edge's own wavevector, the next band of its spin lies 0.14 eV higher. Among the states within 0.1 eV of the edge, that vertical distance falls to zero.", "Holes: 22.7 mₑ at 5° from a, 23.7 along b and 72 at 5° from the normal to the ab plane, with a harmonic mean of 29.9. Their density-of-states mass, with all bands and valleys, is 14.7 mₑ. At the edge's own wavevector, the next band of its spin lies 0.03 eV lower. Among the states within 0.1 eV of the edge, that vertical distance falls to zero.", "The gap of these bands, 0.29 eV, is well under HSE06's, 1.62, but HSE06 can overstate the gaps of such compounds, so either may be the nearer.", "The real crystal may be a metal, without these band edges.", "The magnetic cell is twice as large as the crystal's primitive cell. That folds the bands, so the next band can be the same one, brought from another wavevector.", "The remaining notes are on the crystal's structure and ground state.", "Without a U, the gap in r²SCAN of a compound with moments on an open d shell can be several times too narrow.", "The ground state leaves out spin–orbit coupling, which is strong on Rh, and can change or remove the moments, and with them the order and any gap."], "on_the_method": {"known_error": "We have no test on magnets or on bands as narrow as its electrons' and holes', whose masses depend strongly on the functional, and whose real carriers often hop as small polarons."}}, "run_times": {"this_property": ["r²SCAN single point with band energies, 4 runs (28 atoms, 90 k-points, spin-polarised): from 49 s (bands at 61 k-points) to 1.9 min (bands at 267 k-points) on 16 vCPUs, summing to 4.9 min.", "BoltzTraP2, band interpolation and Boltzmann transport (28 atoms, 12 bands, 288 irreducible k-points): 6 s on 4 vCPUs (AMD EPYC).", "Together these used 79 vCPU-minutes."]}}